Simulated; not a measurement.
{"formula": "Dy2Te5O13", "space_group": "P-1", "property": "effective masses", "method": {"name": "r²SCAN+rVV10 without spin–orbit coupling or phonons, as the bare bands' conductivity masses, averaged over each edge's carriers at 300 K", "program": "Our DFT code and BoltzTraP2 26.3.1", "known_error": "We have no test with 4f electrons in the core, and in our tests against HSE06 with spin–orbit coupling, r²SCAN's mean masses were 8% off for the electrons of 12 semiconductors and 13% off for the holes of nine, which were mostly too light."}, "notes": ["A carrier's mass is the harmonic mean over directions.", "The distance to the next band is the least at one k-point, among the states within 0.1 eV of the edge.", "Spin–orbit coupling on its heavy atoms can change the masses markedly.", "Real 4f levels, which are left out, can lie within the gap, and then take the place of a band edge.", "Coordinates of k are in the reciprocal axes of the conventional cell.", "The remaining notes are on the crystal's structure and ground state.", "Dy is calculated as trivalent, with its 4f electrons held in the core, so their moment and levels are left out. Its PAW file is pslibrary's, regenerated with an added f projector that was set by agreement with VASP.", "The gap in r²SCAN+rVV10 is usually too narrow, but the 4f levels that are left out, above all Pr's and Tb's, can really lie inside a wide gap, and make the real one narrower still.", "The ground state's values with spin–orbit coupling are our DFT code's without it, plus the changes that VASP finds in r²SCAN, since our DFT code can't add it with our PAW files that hold 4f electrons in the core."], "structure": {"cell": {"a": 6.933, "b": 8.575, "c": 10.477, "alpha": 88.89, "beta": 86.71, "gamma": 74.99}, "sites": [["Dy", "2i", 0.0034, 0.2652, 0.2636], ["Dy", "2i", 0.4474, 0.4721, 0.3205], ["Te", "2i", 0.1237, 0.3464, 0.6071], ["Te", "2i", 0.1556, 0.8056, 0.1354], ["Te", "2i", 0.2743, 0.3944, 0.9815], ["Te", "2i", 0.2916, 0.8811, 0.4708], ["Te", "2i", 0.4321, 0.9039, 0.8038], ["O", "2i", 0.0466, 0.3494, 0.063], ["O", "2i", 0.0595, 0.0175, 0.1915], ["O", "2i", 0.0609, 0.8195, 0.5319], ["O", "2i", 0.0624, 0.2686, 0.7805], ["O", "2i", 0.1217, 0.49, 0.3933], ["O", "2i", 0.2361, 0.4946, 0.6844], ["O", "2i", 0.3113, 0.7338, 0.7911], ["O", "2i", 0.3299, 0.7427, 0.2688], ["O", "2i", 0.3339, 0.2231, 0.2777], ["O", "2i", 0.3353, 0.514, 0.1149], ["O", "2i", 0.3412, 0.9835, 0.6252], ["O", "2i", 0.4606, 0.1928, 0.0175], ["O", "2i", 0.4649, 0.6733, 0.4963]], "relaxed_in": "r²SCAN+rVV10", "starting_structure": "a measured one from the Crystallography Open Database"}, "values": {"electron_mass_mₑ": 1.3, "electron_masses_by_direction_mₑ": {"at 13° from [01−1]": 0.88, "at 21° from [110]": 1.5, "at 21° from [1−1−1]": 2.1}, "electron_mass_within_layers_mₑ": 1.5, "electron_density_of_states_mass_mₑ": 1.4, "effective_density_of_conduction_states_at_300_K_per_cm3": 4e+19, "conduction_bottom_at": "zone-boundary point k = (0, 0.5, 0.5)", "distance_to_the_next_conduction_band_eV": 0.17, "hole_mass_mₑ": 2.5, "hole_masses_by_direction_mₑ": {"at 9° from [101]": 1.2, "at 9° from the normal to the ac plane": 4.3, "at 21° from [10−1]": 5.6}, "hole_mass_within_layers_mₑ": 3.1, "hole_density_of_states_mass_mₑ": 3.6, "effective_density_of_valence_states_at_300_K_per_cm3": 1.7e+20, "valence_top_at": "zone-boundary point k = (0.5, 0, 0)", "distance_to_the_next_valence_band_eV": 0.09}, "ground_state": {"method": "r²SCAN+rVV10", "program": "our DFT code", "energy_above_hull_meV_per_atom": 7, "magnetic_order_without_4f_moments": "none"}, "run_times": {"this_property": ["Our DFT code, r²SCAN+rVV10 single point with band energies, 6 runs (40 atoms, 18 k-points): from 10 s (bands at 1 k-point) to 2.3 min (bands at 320 k-points) on 16 vCPUs (AMD EPYC), summing to 7.8 min.", "BoltzTraP2, band interpolation and Boltzmann transport (40 atoms, 7 bands, 571 irreducible k-points): 6 s on 4 vCPUs (AMD EPYC).", "Together these used 2.1 vCPU-hours."]}}